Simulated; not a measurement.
{"material": "amorphous Hf₆₂Ta₂₀La₁₈ oxide", "family": "optical oxide films and glasses", "design": {"base": "Hf", "second": "La", "second_percent": 18, "third": "Ta", "third_percent": 20, "fourth": null, "fourth_percent": 0}, "nominal_atomic_percent": {"Hf": 20.6, "La": 5.98, "O": 66.78, "Ta": 6.64}, "method": "One cell of this glass, which learned potentials quenched from the melt and DFT then relaxed. One cell's values scatter about the glass's. Springs kept the hot anions from pairing. So fast a quench leaves more disorder than a real glass has, and the composition may really crystallise or unmix. VASP then calculated the cells in r²SCAN+rVV10 at one k-point, without spin. A cell counts as relaxed if no force is over 0.15 eV/Å. A learned potential proposes how the ions follow a strain or a field, and directions in which it slides are pinned. That can leave one cell's modulus a fifth too high. The moduli are Voigt's averages, an upper bound. Neighbours are counted within 1.32 times the cation's usual distance to its three nearest anions, and their means are over the cations. The mean bond length averages each kind of bond's median. The formation energy is from the elements' crystals and molecules, whose runs had their own cutoff and k-meshes, with no correction. The electrons' responses are plain r²SCAN's. The spectrum is of independent electrons on a finer mesh, with the empty bands raised by HSE06's shift. Tauc's line is fitted where α is 30,000 to 200,000 per cm, and no gap is given where it ends well below the cells' lowest transitions. The index is at 633 nm, from ε∞ in a finite field, with that spectrum's dispersion.", "check_against_measurements": {"summary": "Against measurements on dense films and bulk glasses of oxides and oxynitrides, this method's mean error, and its root-mean-square error in a change, were: density 1% low and 5% (45 cases); Young's modulus 18% low and 21% (29 cases); index 1% high and 3% (34 cases); dielectric constant κ 3% low and 37% (76 cases); Tauc gap 13% low and 23% (31 cases, and 1 with no value). Over amorphous materials of all sorts, they were 1% high and 2% for 50 bond lengths, and 1% high and 13% for 53 coordination numbers. No formation energy or thermal conductivity was compared.", "properties": {"density": {"bar": "met", "least_change_taken_as_resolved": "12%"}, "Young's modulus": {"bar": "missed, with an error in a change of 21% (23% among films), against a bar of 11% and 64% for predicting no change", "least_change_taken_as_resolved": "26%"}, "refractive index": {"bar": "missed, with an error in a change of 4.1% among films, against a bar of 3.5% and 19% for predicting no change", "least_change_taken_as_resolved": "7%"}, "dielectric constant κ": {"bar": "missed, with an error in a change of 37% (45% among films), against a bar of 15% and 90% for predicting no change", "least_change_taken_as_resolved": "57%"}, "Tauc gap": {"bar": "missed, with an error in a change of 23%, against a bar of 9% and 39% for predicting no change", "least_change_taken_as_resolved": "26%"}, "mean bond length": {"bar": "missed, with an error in a change of 2.7% among films, against a bar of 2% and 22% for predicting no change", "least_change_taken_as_resolved": "4%"}, "mean coordination number": {"bar": "missed, with an error in a change of 13% (15% among films), against a bar of 10% and 69% for predicting no change", "least_change_taken_as_resolved": "17%"}}}, "atoms_in_the_cell": {"Hf": 21, "La": 6, "O": 66, "Ta": 6}, "density_g_per_cm3": 8.955, "youngs_modulus_gpa": 149.66, "mean_coordination": 6.788, "mean_bond_length_angstrom": 2.19, "formation_energy_ev_per_atom": -3.634, "static_dielectric_constant": 23.259, "refractive_index": 2.133, "tauc_gap_ev": 5.117, "bulk_modulus_gpa": 130.405, "shear_modulus_gpa": 57.178, "electronic_dielectric_constant": 4.407, "hse06_gap_between_levels_at_gamma_ev": 4.877, "failures": [], "structure_from_the_learned_potential": {"cubic_cell_side_angstrom": 10.84, "positions_angstrom": {"Hf": [[2.906, 7.399, 1.241], [4.749, 4.159, 5.602], [10.441, 7.954, 5.297], [9.741, 5.895, 8.191], [6.547, 7.223, 6.281], [2.669, 1.508, 1.885], [6.688, 4.469, 8.291], [4.775, 4.402, 0.104], [10.089, 1.016, 5.224], [10.302, 8.323, 10.785], [5.497, 10.544, 1.59], [6.238, 2.698, 2.838], [8.476, 9.526, 7.659], [2.655, 4.365, 3.343], [3.174, 10.328, 10.158], [4.709, 9.8, 7.287], [3.621, 0.887, 4.902], [2.953, 7.91, 4.903], [3.816, 2.28, 8.428], [5.29, 6.326, 3.2], [0.576, 9.825, 2.791]], "La": [[1.301, 10.296, 7.336], [8.429, 4.958, 0.786], [3.055, 6.397, 8.011], [7.5, 1.499, 10.37], [6.598, 8.071, 10.46], [1.274, 4.594, 10.824]], "O": [[6.057, 5.676, 9.845], [4.703, 6.177, 1.251], [6.454, 7.7, 4.282], [4.179, 8.973, 0.5], [4.861, 4.319, 3.339], [1.406, 2.829, 2.996], [5.922, 2.578, 4.827], [6.397, 8.748, 7.903], [2.205, 0.244, 3.525], [3.302, 2.883, 4.761], [8.113, 0.95, 5.107], [1.302, 4.838, 4.845], [6.447, 10.327, 10.685], [6.628, 5.31, 5.126], [5.238, 5.509, 7.22], [1.936, 1.036, 9.373], [7.796, 6.155, 7.501], [6.353, 3.657, 1.077], [1.027, 8.246, 1.272], [5.439, 0.255, 5.84], [4.554, 0.382, 8.844], [0.825, 4.966, 8.183], [3.212, 9.06, 8.492], [7.315, 0.547, 7.828], [7.146, 6.198, 2.36], [4.58, 7.883, 6.375], [8.212, 8.546, 5.938], [10.402, 0.835, 3.181], [1.86, 10.669, 1.033], [8.997, 2.53, 1.149], [0.17, 9.99, 5.085], [3.175, 9.796, 5.674], [5.357, 2.851, 7.168], [2.097, 5.742, 2.038], [2.913, 4.042, 6.98], [2.667, 6.494, 10.279], [9.981, 4.817, 6.392], [3.353, 3.445, 1.425], [9.698, 1.171, 9.58], [3.262, 3.849, 9.624], [5.715, 3.057, 9.532], [9.852, 10.82, 7.076], [1.218, 8.121, 3.867], [4.124, 0.881, 0.511], [8.693, 8.791, 9.523], [0.77, 2.156, 0.766], [7.881, 3.822, 3.327], [9.581, 8.777, 3.414], [0.571, 2.141, 6.354], [6.89, 1.065, 1.898], [3.746, 5.9, 4.764], [9.858, 3.074, 4.419], [3.907, 7.905, 3.054], [10.154, 10.229, 0.946], [8.537, 4.417, 9.242], [6.717, 8.976, 2.123], [10.358, 6.375, 10.109], [8.749, 7.576, 1.132], [7.801, 3.374, 6.547], [3.063, 1.162, 6.874], [10.097, 7.775, 7.38], [1.561, 7.495, 6.32], [10.458, 4.55, 1.836], [0.702, 9.641, 9.633], [4.56, 1.123, 2.994], [9.084, 6.375, 4.441]], "Ta": [[0.258, 0.571, 10.545], [10.305, 2.765, 2.482], [1.016, 3.974, 6.434], [8.484, 4.573, 4.989], [6.863, 1.596, 6.31], [7.982, 7.85, 2.965]]}}, "structure_relaxed_by_dft": {"cubic_cell_side_angstrom": 10.763, "positions_angstrom": {"Hf": [[2.868, 7.377, 1.263], [4.698, 4.108, 5.564], [10.375, 7.887, 5.257], [9.69, 5.859, 8.142], [6.477, 7.155, 6.241], [2.631, 1.529, 1.866], [6.66, 4.408, 8.219], [4.754, 4.384, 0.115], [10.008, 1.014, 5.205], [10.225, 8.289, 10.701], [5.435, 10.457, 1.585], [6.249, 2.647, 2.823], [8.408, 9.417, 7.597], [2.62, 4.345, 3.321], [3.114, 10.242, 10.08], [4.652, 9.74, 7.233], [3.63, 0.877, 4.846], [2.918, 7.835, 4.875], [3.792, 2.247, 8.429], [5.265, 6.258, 3.177], [0.554, 9.79, 2.777]], "La": [[1.289, 10.287, 7.269], [8.389, 4.947, 0.748], [3.023, 6.339, 7.966], [7.435, 1.477, 10.296], [6.539, 7.994, 10.437], [1.263, 4.574, 10.753]], "O": [[6.051, 5.633, 9.774], [4.682, 6.158, 1.227], [6.395, 7.631, 4.265], [4.135, 8.929, 0.513], [4.824, 4.25, 3.293], [1.349, 2.832, 2.978], [5.811, 2.514, 4.789], [6.356, 8.662, 7.824], [2.182, 0.268, 3.501], [3.22, 2.853, 4.722], [8.037, 0.98, 5.008], [1.293, 4.849, 4.828], [6.387, 10.236, 10.611], [6.575, 5.231, 5.029], [5.228, 5.462, 7.153], [1.956, 1.099, 9.295], [7.768, 6.071, 7.394], [6.328, 3.606, 1.071], [1.013, 8.239, 1.272], [5.446, 0.169, 5.738], [4.542, 0.345, 8.812], [0.828, 4.905, 8.128], [3.164, 8.976, 8.426], [7.241, 0.519, 7.781], [7.112, 6.124, 2.345], [4.512, 7.808, 6.334], [8.177, 8.459, 5.859], [10.299, 0.863, 3.151], [1.818, 10.633, 1.024], [8.939, 2.549, 1.084], [0.175, 9.931, 5.045], [3.14, 9.725, 5.618], [5.347, 2.81, 7.13], [2.052, 5.733, 2.036], [2.911, 3.974, 6.938], [2.626, 6.507, 10.218], [9.927, 4.798, 6.363], [3.299, 3.461, 1.393], [9.622, 1.193, 9.44], [3.254, 3.901, 9.537], [5.652, 3.015, 9.474], [9.741, 10.752, 7.007], [1.206, 8.072, 3.825], [4.082, 0.897, 0.493], [8.624, 8.717, 9.469], [0.75, 2.188, 0.754], [7.967, 3.689, 3.294], [9.517, 8.749, 3.382], [0.638, 2.04, 6.364], [6.878, 1.013, 1.9], [3.716, 5.829, 4.719], [9.876, 3.086, 4.509], [3.893, 7.855, 3.05], [10.038, 10.197, 0.916], [8.501, 4.369, 9.16], [6.614, 8.869, 2.112], [10.283, 6.327, 10.061], [8.694, 7.545, 1.134], [7.752, 3.34, 6.498], [3.153, 1.104, 6.836], [10.013, 7.759, 7.361], [1.515, 7.409, 6.278], [10.371, 4.572, 1.87], [0.732, 9.619, 9.57], [4.537, 1.126, 2.948], [9.035, 6.336, 4.394]], "Ta": [[0.23, 0.619, 10.466], [10.165, 2.793, 2.503], [1.021, 3.904, 6.375], [8.455, 4.534, 4.996], [6.788, 1.546, 6.259], [7.932, 7.792, 2.967]]}}, "run_times": ["melt and quench on the learned potential PET-MAD-S 1.6 (with VASP's single points, to correct its pressure), 6 runs (96 to 102 atoms): 4,973 to 8,378 s each on 4 vCPUs (AMD EPYC).", "r²SCAN+rVV10 relaxation in VASP, 6 runs (96 to 102 atoms): 533 to 1,515 s each on 16 vCPUs (AMD EPYC).", "r²SCAN response to a field in VASP, 4 runs (97 to 102 atoms): 2,616 to 4,198 s each on 16 vCPUs (AMD EPYC).", "r²SCAN+rVV10 force constants in VASP, 4 runs (97 to 102 atoms): 882 to 1,344 s each on 16 vCPUs (AMD EPYC).", "r²SCAN+rVV10 elastic constants in VASP, 6 runs (96 to 102 atoms): 1,340 to 4,345 s each on 16 vCPUs (AMD EPYC, Intel Xeon).", "HSE06 levels in VASP, 4 runs (97 to 102 atoms): 430 to 584 s each on 16 vCPUs (AMD EPYC).", "r²SCAN optical spectrum in VASP, 4 runs (97 to 102 atoms): 733 to 1,508 s each on 16 vCPUs (AMD EPYC, Intel Xeon)."]}